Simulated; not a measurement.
{"property": "binding energies and charge levels of a defect pair", "host": "zinc-blende InP", "formula": "InP", "space_group": "F-43m", "defect": "N on a site of P next to an interstitial H", "symbol": "N_P–H_i", "method": "The defects' values and the gaps are calculated by DFT, and not measured. The main ones are the hybrid HSE06's, with r²SCAN's beside them where those were obtained. The program is the DFT code, a plane-wave PAW code, at 420 eV, with one mean-value k-point in each supercell. In every functional the cell is held at r²SCAN's lattice, and the host's sites and the distances between them are r²SCAN's. At each charge r²SCAN relaxed many starts in the small cell (sites, bonds made or broken, spins and random moves), and the best of those in the main cell. HSE06 then relaxed the best few at the charges that might be stable, with further starts where a carrier might settle on one atom. In the main cell the lowest states' energies add r²SCAN's change from that k-point to a 2×2×2 mesh. Charged cells have Kumagai and Oba's correction (Phys. Rev. B 89, 195205), by our own code, with the static permittivity. Band edges are the perfect crystal's in the same functional, a hybrid's from a coarse mesh plus r²SCAN's change to a fine one, and they aren't shifted to the measured gap. As a check of the size, r²SCAN's lowest structures were relaxed again in the large cell. There is no spin–orbit coupling, dispersion term or vibrational energy. Each run's spin is collinear and fixed. Open shells with no net spin were tried only on dangling bonds in a covalent crystal, or where some moments had turned over by themselves. Holes on separate anions were mostly tried only with parallel spins, so their net spin is undecided.", "known_error": "Against 60 measured levels of pairs, most of them in Si and none a deep one in an oxide, this method's HSE06 missed by 0.09 eV on average and by at most 0.42, so close levels or spins may be in the wrong order, and 14 of the 60 came out metastable or at or beyond a band's edge. Against 18 measured binding energies HSE06 missed by 0.21 eV on average and by at most 0.74, nearly always binding too strongly. Other functionals' values weren't checked against measurements. Levels in wide-gap oxides and nitrides are probably less sure, since they move with the share of exact exchange. The large cell moved about 95% of r²SCAN's levels and bindings by 0.09 eV or less, though it tends to move a layered host's further. Searching 61 defects again, with three times the random moves, found a lower state in HSE06 for 5 of them, by 0.2 to 0.5 eV, and at 7 of 183 stable charges.", "definitions": "The two parts are nearest neighbours of their kinds of site, and an interstitial lies beside its partner or on an atom beside it. A binding energy is the separate parts' energy less the pair's, so it's positive where they attract. At a fixed charge the parts share it in the cheapest way that their counted states allow, which may leave a hole (h⁺) or an electron (e⁻) to the crystal. At a given Fermi level each has its own stable charge, and electrons come and go at that level. A neutral defect is the lowest of its neutral state and its charged ones with their carriers given to the crystal, at the band's edge or self-trapped. Each charge has the lowest sites, shape and spin that were found for it, so a level may join states on unlike sites. Levels are thermodynamic. Stable charges, structures and unlabelled values are HSE06's. A level at or just beyond an edge is of a localised state, and may lie inside the real gap, above all where HSE06's is too narrow. Another functional's values are for the same charges, from its own valence band, and may lie outside its own gap. They're left out where no such state was obtained in it, or its lowest isn't counted. A state isn't counted if a carrier has over 30% of its weight spread on the far half of the atoms, so shallow, hydrogen-like levels are missing, and such a donor or acceptor shows as charged across the gap. Nor is one in which the host breaks down at an extreme charge, by joining its anions with more holes than the parts bring or by further atoms leaving their sites, though most that have a milder charge's shape do count, as do most pairs with v_O at +2. Such states weren't searched in full. A state's energy is its cell's less the perfect cell's, with its electrons exchanged at the valence band's top and no reservoir for its atoms. Its nearest atoms are in Å from its middle. An atom's moment is the spin in its share of the cell, which can be a neighbour's dangling bond's. A small v is a vacancy.", "notes_with_values_in_HSE06_unless_they_name_another_method": [], "band_gap_eV": {"HSE06": 1.35, "r2SCAN": 1.03}, "binding_energies": {"at_fixed_charge": [{"reaction": "N_P(0) + H_i(+1) → N_P–H_i(+1)", "binding_eV": {"HSE06": 1.25, "r2SCAN": 1.11, "r2SCAN_in_the_large_cell": 1.1}}, {"reaction": "N_P(0) + H_i(+1) + e⁻ → N_P–H_i(0)", "binding_eV": {"HSE06": 1.3}}], "by_fermi_level_in_HSE06": [{"fermi_level": "the valence band's top", "reaction": "N_P(0) + H_i(+1) → N_P–H_i(+1)", "binding_eV": {"HSE06": 1.25}}, {"fermi_level": "mid-gap", "reaction": "N_P(0) + H_i(+1) → N_P–H_i(+1)", "binding_eV": {"HSE06": 1.25}}, {"fermi_level": "the conduction band's bottom", "reaction": "N_P(0) + H_i(-1) → N_P–H_i(0) + e⁻", "binding_eV": {"HSE06": 1.25}}], "between_neutral_defects_in_HSE06": {"binding_eV": {"HSE06": 1.3}, "with_their_carriers_in_the_crystal": ["H_i(+1)"]}}, "stable_charges_in_HSE06": [1, 0], "charge_transition_levels": [{"transition": "(+1/0)", "above_valence_band_eV": {"HSE06": 1.3, "r2SCAN": 1.0, "r2SCAN_in_the_large_cell": 0.99}, "below_conduction_band_in_HSE06_eV": 0.05}], "levels_at_or_just_beyond_an_edge_in_HSE06": [{"transition": "(0/-1)", "above_valence_band_eV": {"HSE06": 1.44, "r2SCAN": 1.14, "r2SCAN_in_the_large_cell": 1.14}, "below_conduction_band_in_HSE06_eV": -0.08}], "parts_alone": {"N_P": {"stable_charges_in_HSE06": [0], "charge_transition_levels": []}, "H_i": {"stable_charges_in_HSE06": [1, -1], "charge_transition_levels": [{"transition": "(+1/-1)", "above_valence_band_eV": {"HSE06": 1.33, "r2SCAN": 1.03, "r2SCAN_in_the_large_cell": 1.03}, "below_conduction_band_in_HSE06_eV": 0.03}], "levels_of_metastable_charges_between": [{"transition": "(0/-1)", "above_valence_band_eV": {"HSE06": 1.02, "r2SCAN": 0.75, "r2SCAN_in_the_large_cell": 0.75}, "below_conduction_band_in_HSE06_eV": 0.33}]}}, "states": [{"method": "HSE06, with r²SCAN's change to the finer mesh in its energy", "charge": 1, "stable_for_fermi_levels_eV": [0.0, 1.3], "net_spin_μB": 0, "structure": "One H lies between the sites, with 1 N at 1.02 Å and 4 In at 2.65 to 2.67 Å. One N lies 0.45 Å from a 4-fold site of P, with 1 H at 1.02 Å and 3 In at 2.25 Å. Those two atoms are 1.02 Å apart.", "energy_eV": {"HSE06": 356.986}, "of_which_Kumagai_Oba_correction_eV": 0.068, "nearest_atoms": ["H 0.29 0.29 -0.30", "N -0.29 -0.29 0.30", "In 1.24 -1.46 1.46", "In -1.46 -1.46 -1.23", "In -1.46 1.24 1.46", "In 1.84 1.84 -1.83"], "next_state_found": {"method": "HSE06, with r²SCAN's change to the finer mesh in its energy", "higher_by_eV": {"HSE06": 0.23}, "net_spin_μB": 0, "structure": "One H lies between the sites, with 1 N at 1.03 Å, 3 In at 2.45 Å and 3 P at 2.89 Å. One N lies 0.81 Å from a 4-fold site of P, with 1 H at 1.03 Å and 3 In at 2.26 Å. Those two atoms are 1.03 Å apart."}}, {"method": "HSE06, with r²SCAN's change to the finer mesh in its energy", "charge": 0, "stable_for_fermi_levels_eV": [1.3, 1.35], "net_spin_μB": 1, "structure": "One H lies between the sites, with 1 N at 1.03 Å and 4 In at 2.33 to 2.60 Å. One N lies 0.59 Å from a 4-fold site of P, with 1 H at 1.03 Å and 3 In at 2.23 Å. Those two atoms are 1.03 Å apart. Its largest moments, in μB, are 0.27 on In and 0.22 on H.", "energy_eV": {"HSE06": 358.29}, "of_which_Kumagai_Oba_correction_eV": 0, "nearest_atoms": ["H 0.30 0.30 -0.30", "N -0.30 -0.30 0.30", "In 1.30 -1.39 1.39", "In -1.39 -1.39 -1.30", "In -1.40 1.30 1.39", "In 1.65 1.64 -1.65"], "next_state_found": {"method": "HSE06, with r²SCAN's change to the finer mesh in its energy", "higher_by_eV": {"HSE06": 0.17}, "net_spin_μB": 1, "structure": "One N lies 0.95 Å from a 4-fold site of P, with 1 H at 1.03 Å and 3 In at 2.23 Å. One H lies between the sites, with 1 N at 1.03 Å, 3 In at 2.49 Å and 3 P at 2.82 Å. Those two atoms are 1.03 Å apart. Its largest moments, in μB, are 0.44 on In."}}, {"method": "HSE06, with r²SCAN's change to the finer mesh in its energy", "charge": -1, "stable_for_fermi_levels_eV": null, "net_spin_μB": 0, "structure": "One N lies between the sites, with 1 H at 1.03 Å and 3 In at 2.21 Å. One H lies between the sites, with 1 N at 1.03 Å, 3 In at 2.56 Å and 3 P at 2.73 to 2.74 Å. A 4-fold site of P is empty, 1.14 Å from the N and 2.17 Å from the H. Those two atoms are 1.03 Å apart.", "energy_eV": {"HSE06": 359.725}, "of_which_Kumagai_Oba_correction_eV": 0.101}], "search": {"charges_tried": [-3, -2, -1, 0, 1, 2, 3], "r2SCAN_relaxations_in_the_small_cell": 375, "r2SCAN_relaxations_in_the_main_cell": 33, "HSE06_relaxations": 12}, "host_crystal": {"lattice": "relaxed in r²SCAN", "primitive_cell_Å": ["2.9536 -2.9536 0.0000", "-2.9536 0.0000 -2.9536", "2.9536 2.9536 0.0000"], "atoms_Å": ["In 0.0000 0.0000 0.0000", "P 1.4768 -1.4768 -1.4768"], "static_permittivity_in_r2SCAN_xx_yy_zz": [12.7, 12.7, 12.7], "supercells": {"small": {"atoms": 64, "nearest_image_Å": 11.8}, "main": {"atoms": 216, "nearest_image_Å": 17.7, "matrix": [[-3, -6, -3], [-3, 0, 3], [-3, 0, -3]], "k_point": [0.23, -0.23, -0.25]}, "large": {"atoms": 512, "nearest_image_Å": 23.6}}}, "run_times": ["search of many r²SCAN relaxations, four at a time, in the small cell, 10 runs (64 to 65 atoms): 1,031 to 1,804 s each on 16 vCPUs (AMD EPYC).", "r²SCAN relaxation, in the main cell, 34 runs: 4 to 19 s each on one H100.", "HSE06 band edges, in the primitive cell (2 atoms): 10 s on 32 vCPUs (AMD EPYC).", "r²SCAN band edges, in the primitive cell, 2 runs (2 atoms): 5 to 24 s each on 32 vCPUs (AMD EPYC).", "HSE06 relaxation, in the main cell, 13 runs: 12 to 39 s each on one H100.", "r²SCAN single point, in the main cell on 2×2×2 k-points, 23 runs: 8 to 16 s each on one H100.", "r²SCAN single point, in the main cell, 7 runs: 4 to 7 s each on one H100.", "r²SCAN relaxation, in the large cell, 4 runs: 12 to 37 s each on one H100."]}